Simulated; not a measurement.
{"formula": "Sc3ZrO", "space_group": "Cm", "property": "plasma frequency and Fermi velocity", "method": {"name": "r²SCAN", "program": "The DFT code and BoltzTraP2 26.3.1", "known_error": "In our tests on 28 metals, its plasma frequencies missed the measured ones by 13% in the median and were mostly too high, most of all in the magnets Fe and FeSn, at 1.7 and 2.6 times the measured."}, "notes": ["BoltzTraP2 interpolated the bands from 2114 irreducible k-points. The sums over the Fermi surface are at 300 K, without spin–orbit coupling, averaged over magnetic domains. The plasma frequency is Drude's, unscreened. All electrons are taken to have one mean free path λ, which isn't calculated. Correlations that make electrons heavier are left out.", "These are the figures of the magnetic order that is given, and can change much with that order.", "The remaining notes are on the crystal's structure and ground state.", "r²SCAN can give a metal moments that are too large, or that the real one lacks, and can choose the wrong order."], "structure": {"cell": {"a": 10.369, "b": 6.43, "c": 5.758, "beta": 90.08}, "sites": [["Sc", "2a", 0, 0, 0], ["Sc", "2a", 0.2385, 0, 0.6424], ["Sc", "4b", 0.0004, 0.2483, 0.4583], ["Sc", "4b", 0.2515, 0.2514, 0.1649], ["Zr", "2a", 0.5039, 0, 0.9431], ["Zr", "2a", 0.7605, 0, 0.6494], ["O", "2a", 0.1305, 0, 0.3104], ["O", "2a", 0.8724, 0, 0.3078]], "relaxed_in": "r²SCAN", "starting_structure": "a calculated one from the Alexandria database"}, "values": {"plasma_frequency_eV": 0.98, "rms_fermi_velocity_1e5_m_per_s": 1.08, "resistivity_times_mean_free_path_1e-16_ohm_m2": 59.9, "lowest_plasma_frequency_eV": 0.91, "highest_plasma_frequency_eV": 1.06, "resistivity_times_mean_free_path_along_best_axis_1e-16_ohm_m2": 52.3, "resistivity_times_mean_free_path_along_worst_axis_1e-16_ohm_m2": 66.5}, "ground_state": {"method": "r²SCAN", "program": "dft", "energy_above_hull_meV_per_atom": 34, "magnetic_order": "antiferromagnetic"}, "notes_on_the_results": {"notes": ["The plasma frequency is 1.06 eV at 5° from [10−1], 0.96 along b and 0.91 at 24° from the normal to the ab plane, with a root mean square of 0.98. On their own k-mesh, these sums have 0.60 states per eV and atom at the Fermi level.", "The resistivity times λ is 52.3 × 10⁻¹⁶ Ω m² at 3° from [10−1], 62.9 along b and 66.5 at 26° from the normal to the ab plane, with a harmonic mean of 59.9."]}, "run_times": {"this_property": ["r²SCAN single point with band energies, 10 runs (20 atoms, 240 k-points, spin-polarised): from 3.7 min (bands at 98 k-points) to 7.3 min (bands at 705 k-points) on 16 vCPUs (AMD EPYC), summing to 58 min.", "BoltzTraP2, band interpolation and Boltzmann transport, 4 runs (20 atoms): from 5 s (22 bands, 98 irreducible k-points) to 34 s (24 bands, 2,114 irreducible k-points) on 4 vCPUs (AMD EPYC), summing to 52 s.", "Together these used 15 vCPU-hours."]}}